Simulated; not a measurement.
{"formula": "SrLaO", "space_group": "C2/m", "property": "surface energy and work function", "of": {"face": "(2 0 -1)", "termination": "O, with La at 0.60 Å beneath it as cut"}, "method": {"name": "r²SCAN+rVV10 on a slab", "program": "dft", "known_error": "In our r²SCAN tests on four faces of Fe and Ni, work functions were 0.25 to 1.0 eV too low, and Fe's mean surface energy matched measurement; other magnets' are untested."}, "notes": ["The slab was started in the crystal's magnetic order, and no other was tried at the face.", "The surface stress is rough: in our test on one face of a metal, it went from 0.8 to 1.9 N/m with the mesh and the thickness.", "The cut breaks 7.9 Sr–Sr (4.53 to 4.56 Å), 3.2 La–O (2.36 Å) and 3.2 Sr–La (4.27 Å) bonds per nm², for the two new faces together.", "The slab is bare and stoichiometric. A learned potential (PET-OMat) chose its cut and starting positions, from which r²SCAN+rVV10 relaxed it. A reconstruction may have been missed, and no other thickness was tried.", "The remaining notes are on the crystal's structure and ground state.", "Without a U, r²SCAN+rVV10 can turn an insulating oxide or halide with moments into a metal.", "r²SCAN+rVV10 can give a metal moments that are too large, or that the real one lacks, and can choose the wrong order."], "caution": "Some of these results are doubtful; see the notes after them.", "structure": {"cell": {"a": 26.379, "b": 4.157, "c": 8.178, "beta": 92.16}, "sites": [["Sr", "4i", 0.0631, 0, 0.35], ["Sr", "4i", 0.4285, 0, 0.1452], ["La", "4i", 0.2051, 0, 0.1171], ["La", "4i", 0.206, 0, 0.622], ["O", "4i", 0.2515, 0, 0.8754], ["O", "4i", 0.2497, 0, 0.3747]], "relaxed_in": "r²SCAN+rVV10", "starting_structure": "a calculated one from the Alexandria database", "slab": {"atoms": 24, "thickness_A": 14.1, "surface_cell": {"a": 4.16, "b": 15.4, "gamma": 82.2}}}, "values": {"surface_energy_J_per_m2": 0.52, "work_function_eV": 2.59, "tensile_surface_stress_averaged_over_directions_N_per_m": 0.3, "outer_atoms_move_out_from_slab_middle_A": {"O": -0.04}}, "ground_state": {"method": "r²SCAN+rVV10", "program": "dft", "energy_above_hull_meV_per_atom": 55, "magnetic_order": "ferrimagnetic", "kind_of_order_is_decided_in_this_method": false}, "notes_on_the_results": {"notes": ["The final run leaves forces of up to 0.20 eV/Å, so the slab isn't fully relaxed.", "Another cut of this face gives 0.55 J/m².", "The remaining notes are on the crystal's structure and ground state.", "The magnetic order is undecided, since a rougher run with opposed spins, which are slight within the atomic spheres, ended near or below parallel spins and wasn't followed up."]}, "run_times": {"this_property": ["The learned potential PET-OMat, first guess at the structure, which DFT may not use (12 atoms): 16 s on 4 vCPUs (AMD EPYC).", "The learned potential PET-OMat, screening and relaxations of candidate slabs, 3 runs (at most 96 atoms): from 82 s (1 face) to 8.2 min (13 faces) on 16 vCPUs (AMD EPYC), summing to 13 min.", "r²SCAN+rVV10 relaxation in a fixed cell, 7 runs (spin-polarised, cell with vacuum): from 49 s (12 atoms, 45 k-points, 4 steps) to 6.8 min (24 atoms, 27 k-points, 7 steps) on 16 vCPUs (AMD EPYC), summing to 28 min.", "r²SCAN+rVV10 single point, 9 runs (spin-polarised): from 71 s (12 atoms, 91 k-points, cell with vacuum) to 8.4 min (24 atoms, 52 k-points, cell with vacuum) on 16 vCPUs (AMD EPYC), summing to 48 min.", "Together these used 24 vCPU-hours.", "These runs were for 6 cuts of its faces together."]}}